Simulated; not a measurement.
{"formula": "LaAg3Ga", "space_group": "Cm", "property": "optical response and colour of a metal", "method": {"name": "r²SCAN", "program": "dft", "known_error": "In our tests on 21 metals, its reflectance near 633 nm missed the measured one by 4 percentage points in the median, but by 19 to 28 in copper, TiN and AuAl₂, and in an earlier test by 38 in VN."}, "notes": ["The spectrum is that of independent particles, without local fields or spin–orbit coupling. The free electrons' damping isn't calculated, but taken as 0.1 eV. The transitions between bands are smeared by 0.1 eV, and their lifetimes, which would smooth peaks and dips, are left out.", "A reflectance is a flat surface's at normal incidence, and the colour is that of its mirror reflection in daylight. They and ε are means over polarisations. The film is free-standing and has that mean ε, and the sunlight is AM1.5G. The sphere is far smaller than the wavelength, and a value for a range is a mean over photon energy. The dip is the lowest clear local minimum from 390 to 750 nm, and its place is only rough.", "r²SCAN puts the filled d bands of Ag too high, so any transitions from them begin too low, in a true metal by some tenths of an eV. r²SCAN misplaces the f levels of La, so the transitions from or to them are unreliable.", "The lowest plasmon is taken as the first energy at which ε₁ rises through zero with an ε₂ under 2, or under 5 if that zero is sharp. The strongest peak of energy loss can lie far higher. Over 8 eV ε₁ often grazes zero, so the plasmon can be many eV wide, and another zero could have counted. Its energy hasn't been tested against measurement."], "structure": {"cell": {"a": 7.443, "b": 6.546, "c": 5.327, "beta": 123.72}, "sites": [["La", "2a", 0, 0, 0], ["Ag", "2a", 0.331, 0, 0.7781], ["Ag", "4b", 0.4975, 0.21, 0.481], ["Ga", "2a", 0.7007, 0, 0.2667]], "relaxed_in": "r²SCAN", "starting_structure": "a calculated one from the Alexandria database"}, "values": {"unscreened_plasma_energy_of_free_electrons_eV": 3.51, "least_unscreened_plasma_energy_over_polarisations_eV": 3.17, "polarisation_of_plasmon_and_onset": "in the direction in which the crystal conducts best", "lowest_plasmon_eV": 10.48, "interband_onset_eV": null, "reflectance_percent": {"450 nm": 45, "550 nm": 57, "633 nm": 64, "650 nm": 64}, "permittivity_at_633_nm": {"ε1": -9.3, "ε2": 16}, "dip_in_reflectance": {"wavelength_nm": 440, "reflectance_percent": 44}, "interband_ε2": {"0.5 eV": 65, "0.75 eV": 70, "1 eV": 47, "1.25 eV": 34, "1.5 eV": 26, "2 eV": 15, "3 eV": 10, "5 eV": 6.3}, "plasmonic_quality_−ε1/ε2_at_633_nm": 0.57, "colour_CIELAB": {"L*": 81, "a*": 1, "b*": 11, "C*": 11}, "sunlight_absorbed_by_an_opaque_piece_percent": 37, "daylight_through_a_10_nm_film_percent": 32, "width_of_hyperbolic_range_eV": 0.0, "absorption_of_a_small_sphere_in_water_um2_per_um3": {"400 to 700 nm": 23, "700 to 1350 nm": 4.5}, "mean_interband_ε2_from_800_to_2500_nm": 49}, "ground_state": {"method": "r²SCAN", "program": "dft", "energy_above_hull_meV_per_atom": 78, "magnetic_order": "none"}, "notes_on_the_results": {"notes": ["The free electrons' plasma energy is 3.51 eV (4.0 perpendicular to the bc plane, 3.3 along c and 3.2 along b). The plasmon is given for light polarised in the direction in which the crystal conducts best. That polarisation's ε₁ first rises through zero at 0.52 eV, but with an ε₂ of 65 that is too damped to count as a plasmon. The lowest zero that is sharp, or has little loss, is the plasmon at 10.48 eV.", "Up to 8 eV, the mean ε₂ of the transitions between bands has a local peak of 76 at 0.6 eV. For light polarised in the direction in which the crystal conducts best, the ε₂ of the transitions between bands is already over 1 at 0.3 eV, the lowest energy that is looked at, so no onset is given. A clear window, in which it stays under 1 just above the plasmon, is looked for only where the plasmon lies under 5 eV.", "The absorption of a small sphere of it in water has no strong, clear peak between 0.5 and 5 eV, but rises to 68 μm² per μm³ by 5 eV. The sphere's plasmon needs ε₁ near −3.5 and a small ε₂.", "From 4.19 eV to 5.07 eV, ε₁ is negative for one polarisation and positive for another, and that is the widest of several such stretches. But to count as hyperbolic it has to be larger in size than ε₂ in both, and no such range is 0.05 eV wide. Within that stretch it comes nearest at 4.52 eV, where ε is −1.1 + 6.4i at 22° from a and 0.64 + 5.6i along b."]}, "run_times": {"this_property": ["r²SCAN single point with independent-particle optics (5 atoms, 567 k-points, 85 bands, k·p interpolation between the k-points): 98 s on 4 vCPUs (AMD EPYC)."]}}